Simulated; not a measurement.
{"formula": "Sr3NiInO6", "space_group": "C2/c", "property": "surface energy and band edges", "of": {"face": "(0 0 1)", "termination": "half a plane of Ni, with O at 0.31 Å beneath it as cut"}, "method": {"name": "r²SCAN+U (U = 2.4 eV on Ni) on a slab", "program": "dft", "known_error": "Magnets with a gap are untested, and on ten faces of other crystals ionisation energies were on average 0.8 eV too low in r²SCAN and 0.4 eV off in HSE06, and up to 1.7 and 1.1 too low. No slab in those tests had a U."}, "notes": ["The slab was started in the crystal's magnetic order, and no other was tried at the face.", "The band edges are the crystal's own, and leave out the face's states in the gap.", "The moments are sizes, for each element's outermost atoms, however deep those lie. Each is within a sphere whose radius is about 0.4 of its atom's shortest bond, so a change in that bond at the face changes the value by that alone.", "The cut leaves half of one plane on each side, and a face that ends in a whole plane can have very different values.", "The cut breaks 18.4 Sr–O (2.48 to 2.66 Å), 6.9 Ni–O (1.92 to 2.14 Å) and 4.6 In–O (2.27 Å) bonds per nm², for the two new faces together.", "The slab is bare and stoichiometric. A learned potential (PET-OMat) chose its cut and starting positions, from which r²SCAN+U relaxed it, with its middle held. A reconstruction may have been missed.", "The remaining notes are on the crystal's structure and ground state.", "In our tests on oxides, the gap in r²SCAN with a U missed measured ones by 0.5 eV on average, and was about as often too wide as too narrow.", "r²SCAN+U can choose the wrong magnetic order, or give one to a crystal that really has none.", "With a U, an order of the d orbitals can distort a crystal far more than it really does."], "caution": "Some of these results are doubtful; see the notes after them.", "structure": {"cell": {"a": 9.063, "b": 9.616, "c": 6.85, "beta": 92.45}, "sites": [["Sr", "4e", 0, 0.1192, 0.25], ["Sr", "8f", 0.1864, 0.4333, 0.3794], ["Ni", "4c", 0.25, 0.25, 0], ["In", "4e", 0, 0.7446, 0.25], ["O", "8f", 0.0696, 0.3469, 0.0452], ["O", "8f", 0.1258, 0.0929, 0.9135], ["O", "8f", 0.2221, 0.3214, 0.7048]], "relaxed_in": "r²SCAN+U (U = 2.4 eV on Ni)", "starting_structure": "a calculated one from the Materials Project", "slab": {"atoms": 264, "thickness_A": 20.5, "surface_cell": {"a": 9.06, "b": 19.23, "gamma": 90.0}}}, "values": {"surface_energy_J_per_m2": 1.34, "ionisation_energy_eV": 4.99, "electron_affinity_eV": 4.15, "gap_at_face_eV": 0.68, "filled_surface_states_above_valence_top_eV": 0.15, "tensile_surface_stress_averaged_over_directions_N_per_m": -0.1, "outer_atoms_move_out_from_slab_middle_A": {"Ni": -0.17}, "moment_within_spheres_of_topmost_atoms_μB": {"Ni": 1.51}, "their_moment_within_spheres_in_the_crystal_μB": {"Ni": 0.98}}, "ground_state": {"method": "r²SCAN+U", "program": "dft", "energy_above_hull_meV_per_atom": 0, "magnetic_order": "ferromagnetic", "kind_of_order_is_decided_in_this_method": false}, "notes_on_the_results": {"notes": ["Relaxing moves O atoms by up to 1.1 Å, so the values are of a face that has rearranged, and may no longer end as it was cut.", "HSE06 wasn't run on this slab, and so gives no band edges, but it gives the crystal a gap of 2.29 eV.", "In the slab's middle, the orbitals that have a U started from the crystal's own filling. Near its faces they went on from a thinner slab's, which had started from that too. The free atoms were slightly shaken. Some or all of the outer Ni ions ended in another filling than the crystal's. The outer ions' other fillings weren't searched, and one may lie lower.", "Another cut of this face, which the learned potential puts about as low or lower, wasn't calculated to the end or failed a check.", "The remaining notes are on the crystal's structure and ground state.", "The crystal's relaxation began in space group R-3c with 22 atoms in the primitive cell, and didn't keep that symmetry.", "The magnetic order is undecided, since the lowest states are too close to rank with confidence.", "The gap depends on the order: in r²SCAN+U and on the same k-points, another state, with opposed spins and no net moment, has a gap that is 0.09 eV wider."]}, "run_times": {"this_property": ["The learned potential PET-OMat, first guess at the structure, which DFT may not use (88 atoms): 11 s on 4 vCPUs (AMD EPYC).", "The learned potential PET-OMat, screening and relaxations of candidate slabs, 6 runs: from 8 s (at most 96 atoms) to 8.4 min (at most 200 atoms, 5 faces) on 16 vCPUs, summing to 16 min.", "r²SCAN+U relaxation in a fixed cell, 5 runs (spin-polarised): from 8.2 min (88 atoms, 12 k-points, cell with vacuum, 6 steps) to 22 min (176 atoms, 4 k-points, cell with vacuum, 10 steps) on 16 vCPUs, summing to 60 min.", "r²SCAN+U relaxation in a fixed cell, 3 runs (spin-polarised, cell with vacuum, 6 steps): from 11 min (176 atoms, 12 k-points) to 20 min (264 atoms, 6 k-points) on 32 vCPUs (AMD EPYC), summing to 45 min.", "r²SCAN+U single point, 10 runs (spin-polarised): from 1.8 min (88 atoms, 6 k-points, cell with vacuum) to 20 min (176 atoms, 20 k-points, cell with vacuum) on 16 vCPUs (AMD EPYC), summing to 83 min.", "r²SCAN+U single point, 7 runs (264 atoms, spin-polarised, cell with vacuum): from 19 min (8 k-points) to 98 min (24 k-points) on 32 vCPUs, summing to 6.3 h.", "r²SCAN+U single point with band energies, 2 runs (spin-polarised): 15 s (22 atoms, 75 k-points, bands at 1 k-point) and 30 min (176 atoms, 20 k-points, bands at 17 k-points, cell with vacuum) on 16 vCPUs (AMD EPYC).", "r²SCAN+U single point with band energies (22 atoms, 30 k-points, bands at 1 k-point, spin-polarised): 28 s on 4 vCPUs (AMD EPYC).", "r²SCAN+U single point with band energies (264 atoms, 8 k-points, bands at 10 k-points, spin-polarised, cell with vacuum): 25 min on 32 vCPUs (AMD EPYC).", "HSE06 single point with band energies (22 atoms, 30 k-points, bands at 2 k-points, spin-polarised): 64 s on 16 vCPUs (AMD EPYC).", "HSE06 single point, unfinished (88 atoms, 6 k-points, spin-polarised, cell with vacuum): 20 h on 32 vCPUs (AMD EPYC).", "Together these used 930 vCPU-hours.", "These runs were for 6 cuts of its faces together."]}}